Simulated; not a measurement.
{"formula": "SrAu4In4", "space_group": "P4_2/nmc", "property": "electric field gradients and quadrupole couplings", "method": {"name": "r²SCAN", "program": "dft", "known_error": "These runs use's own PAW data, which differ from the ground state's."}, "notes": ["The gradients are for atoms at rest. Vzz is the tensor's principal value of largest size. A coupling is the size of eQVzz/h, for the isotope's tabulated quadrupole moment Q (Stone, IAEA, INDC(NDS)-0833, 2021).", "Spin–orbit coupling is left out, which can move the gradients at and beside Au and In. In our tests it moved some heavy elements' by next to nothing, and Bi's in Bi₂Se₃ by over half."], "caution": "Some of these results are doubtful; see the notes after them.", "values": {"sites": {"Sr": {"Vzz_1e21_V_per_m2": -3.8, "asymmetry": 0.0, "isotope": "87Sr", "quadrupole_coupling_size_MHz": 28.1, "highest_NQR_line_MHz": 4.68}, "Au": {"Vzz_1e21_V_per_m2": -12.7, "asymmetry": 0.32, "Vzz_axis": "at 43° to its shortest bond (to In)", "isotope": "197Au", "quadrupole_coupling_size_MHz": 168, "highest_NQR_line_MHz": 85.3}, "In": {"Vzz_1e21_V_per_m2": 4.18, "asymmetry": 0.4, "isotope": "115In", "quadrupole_coupling_size_MHz": 78.0, "highest_NQR_line_MHz": 12.8}}}, "structure": {"origin_choice": 2, "cell": {"a": 6.906, "c": 9.133}, "sites": [["Sr", "2a", 0.75, 0.25, 0.75], ["Au", "8g", 0.25, 0.0462, 0.5721], ["In", "8g", 0.25, 0.0097, 0.874]], "relaxed_in": "r²SCAN", "starting_structure": "a calculated one from the Alexandria database"}, "ground_state": {"method": "r²SCAN", "program": "dft", "energy_above_hull_meV_per_atom": 59, "magnetic_order": "none"}, "notes_on_the_results": {"notes": ["By Löwdin's projections in the DFT code, Au's d orbitals hold 9.66 electrons, and dxy + dx²−y² − (dxz + dyz)/2 − dz² is +0.05, with z along the axis of Vzz. These counts move charge from anions to cations, so they compare only between sites with like neighbours, and to about 0.03 electron. A positive imbalance makes Vzz more positive, but uneven p orbitals, which aren't counted, often outweigh it.", "The gradient at Au is less sure than the known error says. Those of linear gold(I) were 11 to 38% too small, and those of square-planar gold(III) up to 1.9 mm/s off, most of all where the measured one is near zero.", "At Sr and In, a coarser mesh of k-points may change the gradient by up to a quarter, or by 0.04 × 10²¹ V/m² where it is small."]}, "run_times": {"this_property": ["r²SCAN single point with electric field gradients (18 atoms, 567 k-points): 2.8 min on 4 vCPUs (Intel Xeon).", "r²SCAN single point with electric field gradients on a coarser k-mesh as a check (18 atoms, 200 k-points): 98 s on 4 vCPUs (Intel Xeon).", "r²SCAN single point (18 atoms, 200 k-points): 33 s on 16 vCPUs (Intel Xeon).", "Together these used 26 vCPU-minutes."]}}